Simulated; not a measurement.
{"formula": "Sc2GeO5", "space_group": "C2/c", "property": "elastic stiffness", "method": {"name": "r²SCAN, from the stresses under strains of about 1% with the atoms relaxed, at 0 K", "program": "dft", "known_error": "In our tests of r²SCAN on semiconductors and insulators without moments, the bulk modulus was typically 6% from the measured one (167 crystals), and the shear modulus 4%, mostly too high (57)."}, "notes": ["The constants are the independent ones, in Voigt's notation, with x along a and y in the plane of a and b.", "The first three moduli are a polycrystal's, as Hill's means of Reuss's and Voigt's bounds, and they give the sound speeds and the Debye temperature. The hydrostatic bulk modulus is a single crystal's, in the limit of zero pressure. The minimum conductivity is Cahill's estimate of what vibrations alone would carry in the same solid fully disordered, at high temperature, and isn't the crystal's.", "An elastically stable crystal can still have unstable vibrations.", "The remaining notes are on the crystal's structure and ground state.", "The gap in r²SCAN is typically 20 to 30% too narrow, by our tests."], "caution": "The crystal's structure or ground state is in some doubt; see the notes after the results.", "structure": {"cell": {"a": 10.918, "b": 10.491, "c": 10.655, "beta": 93.48}, "sites": [["Sc", "8f", 0.0113, 0.1405, 0.4299], ["Sc", "8f", 0.1548, 0.3512, 0.9382], ["Sc", "8f", 0.1767, 0.3152, 0.2454], ["Ge", "4e", 0, 0.8564, 0.25], ["Ge", "8f", 0.1674, 0.3938, 0.544], ["O", "4e", 0, 0.237, 0.25], ["O", "8f", 0.0128, 0.0482, 0.6149], ["O", "8f", 0.0319, 0.3065, 0.5466], ["O", "8f", 0.1366, 0.2305, 0.7805], ["O", "8f", 0.1537, 0.4557, 0.1135], ["O", "8f", 0.1663, 0.2026, 0.075], ["O", "8f", 0.1761, 0.4536, 0.3881], ["O", "8f", 0.1971, 0.1775, 0.3962]], "relaxed_in": "r²SCAN", "starting_structure": "a calculated one from the Materials Project"}, "values": {"bulk_modulus_GPa": 154, "shear_modulus_GPa": 67.4, "young_modulus_GPa": 176, "poisson_ratio": 0.31, "elastically_stable": true, "elastic_constants_GPa": {"C11": 287, "C12": 116, "C13": 83.8, "C22": 256, "C23": 99.2, "C33": 251, "C44": 77.7, "C55": 65.8, "C66": 41.6, "C15": 6.1, "C25": 14.0, "C35": 5.5, "C46": 2.0}, "density_g_per_cm3": 3.97, "hydrostatic_bulk_modulus_GPa": 153, "bulk_modulus_bounds_GPa": [153, 155], "shear_modulus_bounds_GPa": [64.9, 70.0], "universal_anisotropy_index": 0.41, "bulk_over_shear_modulus": 2.28, "young_moduli_along_x_y_z_GPa": [227, 188, 206], "linear_compressibilities_along_x_y_z_per_TPa": [1.91, 2.1, 2.53], "longitudinal_sound_speed_km_per_s": 7.84, "transverse_sound_speed_km_per_s": 4.12, "mean_sound_speed_km_per_s": 4.61, "debye_temperature_K": 588, "minimum_lattice_thermal_conductivity_W_per_m_K": 1.6}, "ground_state": {"method": "r²SCAN", "program": "dft", "energy_above_hull_meV_per_atom": 0, "magnetic_order": "none"}, "notes_on_the_results": {"notes": ["The remaining notes are on the crystal's structure and ground state.", "Learned potentials relaxed some other structures of this formula and put them higher, and DFT didn't calculate them, so one may still be lower."]}, "run_times": {"this_property": ["r²SCAN relaxation in a fixed cell for the elastic constants, 2 runs (48 atoms, 32 k-points, 5 steps): 4 to 5 s each on one H100 GPU.", "r²SCAN relaxation in a fixed cell for the elastic constants, 2 runs (48 atoms, 32 k-points): 2.2 min (4 steps) and 2.4 min (5 steps) on 4 vCPUs (Intel Xeon).", "r²SCAN relaxation in a fixed cell for the elastic constants, 5 runs (48 atoms, 32 k-points): from 19 s (3 steps) to 60 s (5 steps) on 16 vCPUs (AMD EPYC), summing to 3.5 min.", "Together these used 74 vCPU-minutes and 9 s of an H100."]}}